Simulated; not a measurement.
{"formula": "Sc3GaO6", "space_group": "R-3", "property": "effective masses", "method": {"name": "r²SCAN without spin–orbit coupling or phonons, as the bare bands' conductivity masses, averaged over each edge's carriers at 300 K", "program": "The DFT code and BoltzTraP2 26.3.1"}, "notes": ["A carrier's mass is the harmonic mean over directions.", "The distance to the next band is the least at one k-point, among the states within 0.1 eV of the edge.", "Coordinates of k are in the reciprocal axes of the conventional cell.", "The remaining notes are on the crystal's structure and ground state.", "The gap in r²SCAN is typically 20 to 30% too narrow, by our tests."], "caution": "Some of these results are doubtful; see the notes after them.", "structure": {"cell": {"a": 8.772, "c": 10.228}, "sites": [["Sc", "18f", 0.0421, 0.2674, 0.2057], ["Ga", "3a", 0, 0, 0], ["Ga", "3b", 0, 0, 0.5], ["O", "18f", 0.0253, 0.2076, 0.4006], ["O", "18f", 0.0272, 0.1867, 0.8791]], "relaxed_in": "r²SCAN", "starting_structure": "a calculated one from the Alexandria database"}, "values": {"electron_mass_mₑ": 3.7, "electron_masses_by_direction_mₑ": {"in the ab plane": 3.8, "along c": 3.5}, "electron_density_of_states_mass_mₑ": 6.5, "effective_density_of_conduction_states_at_300_K_per_cm3": 4.2e+20, "conduction_bottom_at": "near k = (0, 0, 0.4)", "distance_to_the_next_conduction_band_eV": 0.1, "hole_mass_mₑ": 3.6, "hole_masses_by_direction_mₑ": {"in the ab plane": 3.2, "along c": 4.5}, "hole_density_of_states_mass_mₑ": 7.4, "effective_density_of_valence_states_at_300_K_per_cm3": 5.1e+20, "valence_top_at": "zone-boundary point k = (0.5, 0.5, 0)", "distance_to_the_next_valence_band_eV": 0.0}, "ground_state": {"method": "r²SCAN", "program": "dft", "energy_above_hull_meV_per_atom": 11, "magnetic_order": "none"}, "notes_on_the_results": {"notes": ["The remaining notes are on the crystal's structure and ground state.", "Learned potentials relaxed some other structures of this formula and put them higher, and DFT didn't calculate them, so one may still be lower."], "on_the_method": {"known_error": "We have no test on bands as narrow as its electrons' and holes', whose masses depend strongly on the functional, and whose real carriers often hop as small polarons."}}, "run_times": {"this_property": ["r²SCAN single point with band energies, 5 runs (20 atoms, 54 k-points): from 4 s (bands at 46 k-points) to 18 s (bands at 320 k-points) on 16 vCPUs (AMD EPYC), summing to 69 s.", "BoltzTraP2, band interpolation and Boltzmann transport (20 atoms, 10 bands, 554 irreducible k-points): 8 s on 4 vCPUs (AMD EPYC).", "Together these used 19 vCPU-minutes."]}}